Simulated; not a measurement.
{"formula": "Rb2LaNpTe4", "space_group": "P2/m", "property": "magnetic ordering temperature, exchange couplings and magnons", "method": {"name": "r²SCAN+rVV10 fit to collinear orders' energies, with a classical Monte Carlo", "program": "The DFT code and UppASD 6.0.2", "known_error": "Our tests had too few crystals with such spins to give its error."}, "notes": ["These values belong to the calculated collinear order, which may well not be the real one, and another order would have others.", "The couplings are from the energies of collinear orders, with the relaxed crystal held. 16 runs were made, in cells of up to 32 atoms. The k-meshes have 12 to 24 points.", "The Curie–Weiss temperature is much rougher than an ordering temperature, and can have the wrong sign where couplings compete.", "With the same couplings, quantum spins S would have mean-field and Curie–Weiss temperatures (S + 1)/S times as large as these classical ones.", "The remaining notes are on the crystal's structure and ground state.", "A partly filled 5f shell has several states in r²SCAN, and a calculation can end in one that is up to 0.1 eV per atom above the lowest, with another gap and another ranking of the magnetic orders.", "The ground state's moments on neptunium are the spins alone, without the orbital moments that spin–orbit coupling brings. The real moments on neptunium, and their order, may be quite different, or they may vanish.", "With moments on an open 5f shell, the gap in r²SCAN+rVV10 was typically one to two thirds of HSE06's in our tests, both without spin–orbit coupling, which may narrow them.", "With spin–orbit coupling a gap in r²SCAN+rVV10 is usually too narrow, so it needn't be nearer the real one than the gap without.", "r²SCAN+rVV10 can choose the wrong magnetic order, or give one to a crystal that really has none."], "caution": "Some of these results are doubtful; see the notes after them.", "values": {"neel_temperature_K": null}, "structure": {"cell": {"a": 8.088, "b": 4.657, "c": 8.837, "beta": 107.62}, "sites": [["Rb", "1a", 0, 0, 0], ["Rb", "1e", 0.5, 0.5, 0], ["La", "1f", 0, 0.5, 0.5], ["Np", "1g", 0.5, 0, 0.5], ["Te", "2m", 0.2409, 0, 0.7091], ["Te", "2n", 0.268, 0.5, 0.2925]], "relaxed_in": "r²SCAN+rVV10", "starting_structure": "a calculated one from the Alexandria database"}, "ground_state": {"method": "r²SCAN+rVV10", "program": "dft", "energy_above_hull_meV_per_atom": 2, "magnetic_order": "antiferromagnetic"}, "notes_on_the_results": {"notes": ["The fit is too poor for any of the figures below to be given as a value. Such a misfit comes from couplings of more than two spins, from orbitals that are filled differently in different orders, or from longer couplings than could be fitted.", "They are fitted to E = −Σ J e·e over pairs of unit vectors, so a positive J favours parallel spins. There are 5 couplings, out to 9.3 Å, which take in those of longer bonds. Of the couplings, 4 are too small to tell from none, and taken as none. The fit misses the energies by 72 meV per spin, where those energies span 240 meV per spin. The spins are Np 4.0 μB, by the orders' net moments. Spin–orbit coupling is left out, and the functional describes the f moments of Np badly, so what follows may be far from the truth.", "The chief couplings in meV, each with the first atom's number of such neighbours and how their spins lie: Np–Np +30.2 (4 at 9.33 Å, opposed).", "All of one atom's couplings add up to: Np −121 meV. In such a sum each counts as positive where it favours this order. In the model, parallel spins lie 121 meV per spin below this order, with the structure held.", "Cooled in UppASD, the model ends in a spiral or canted state, 120 meV per spin below this order. In that state the Np–Np pairs at 9.33 Å that are opposed in this order have a mean cosine of +1.00. The gain is under twice what the fit misses its own energies by, so it doesn't show which state is really lower.", "In a classical Monte Carlo (UppASD) the cooled state orders at 219 K, against 468 K in mean field. That state isn't the collinear order that was calculated. In one direction its order has next to no stiffness, since its layers or chains are hardly coupled or since couplings cancel, and a lone layer or chain of such spins never quite orders. So the Monte Carlo's figure is only an estimate: the temperature at which the order spreads across the finite sample that was simulated, or across one of its layers. Whether and where the real crystal orders would depend on its anisotropy and on quantum fluctuations, which are left out. The Curie–Weiss temperature is +468 K for these classical spins."]}, "run_times": {"this_property": ["r²SCAN+rVV10 single point, 16 runs (spin-polarised): from 46 s (16 atoms, 18 k-points) to 3.8 min (32 atoms, 12 k-points) on 16 vCPUs, summing to 32 min.", "UppASD, classical Heisenberg Monte Carlo temperature scan with the model's ground state (2 spins and 4 couplings per cell, supercells of some thousands of spins): 45 s on 16 vCPUs (AMD EPYC).", "Together these used 8.7 vCPU-hours."]}}